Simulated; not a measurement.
{"material": "amorphous Hf₀.₆Sc₀.₄O₁.₈ on Si", "family": "amorphous insulators on silicon, germanium and other cubic channels", "design": {"channel": "Si", "host": "Hf", "guest": "Sc", "share": 0.4, "nitrogen": 0}, "what": "one periodic stack of amorphous Hf₀.₆Sc₀.₄O₁.₈ and Si(001), with two interfaces", "formula": "Hf24Sc16O88Si88", "method": "A stack is periodic, with two abrupt interfaces on Si(001), and has no native oxide, interlayer, hydrogen or fixed charge. The insulator has just enough extra anions to take the electrons of the faces' cut bonds. The insulator was melted and quenched between the faces by the learned potential PET-MAD, with every mass set to 25 u, under restraints that keep the channel whole, its back bonds free of anions, the anions apart and the film unpolarised. Then r²SCAN relaxed it for up to about eight steps at one k-point, with the channel's inner planes held, and lined up the two sides by the potentials at their atoms. The insulator's edges are medians over 6 cells of the glass alone, which PET-MAD quenched and r²SCAN relaxed. They are from PBE0 with 1/ε∞ of exact exchange, in one snapshot of PET-MAD's zero-point and 300 K vibrations. The channel's edges are HSE06's at r²SCAN's lattice, with the valence edge raised as spin–orbit coupling raises r²SCAN's. The code is our DFT code, but for the channel's lattice and spin–orbit shift and the glass's ε∞, which are VASP's.", "check_against_measurements": {"summary": "This method failed its check, against internal photoemission from one group on 12 channels and photoemission from seven groups on silicon. Between channels, a change in the insulator's conduction edge over the channel's valence edge was 0.68 eV off (root mean square), where 0.5 was allowed and predicting no change gives 0.70. A change of insulator was 0.69 eV off for electrons, against 0.64, and 0.87 for holes, against 0.92. Without silica, both were about twice as far off as predicting no change. Against internal photoemission, the conduction edges of insulators other than silica lay 0.5 eV too low on silicon, on average, and 0.5 eV too high on germanium. Barriers for holes were 0.7 eV too high on average, and Al₂O₃'s and HfO₂'s on silicon 0.9 to 2.3 eV too high. Nine of the alloy channels weren't compared, SiGe among them. The channel's gap, which the barrier for electrons subtracts, is unchecked, as are the density, the permittivity and the bonds.", "properties": {}}, "caveats": ["The potential feels no long-range field, and it sets where the ions near the interface end up, and so the interface's dipole. Melting eight pairs again in r²SCAN moved their mean barriers by up to 0.7 eV, and the standard errors leave that out.", "A stack has a gap if r²SCAN gives it over 0.3 eV at its one k-point. The others are averaged in, and the mean is unsound if they are the majority.", "By our own rule, a cell is partly crystallised if its cations' strongest Bragg peak is over half a perfect crystal's. Glassy ones have 0.15 to 0.4 of it, and some lie between.", "The hybrid's gaps of these glasses can miss those of real films by about 2 eV either way. Silica's is 9.9 eV against a measured 8.9 (Afanas'ev and Stesmans, 2000)."], "against_photoemission": "This very pair wasn't compared. In the check's HfO₂ on Si, the insulator's conduction edge over the channel's valence edge is 0.65 eV below the median of 3 series of measurements (whose values span 0.1 eV), and the barrier for holes is 1.12 eV above the median of 6 series of measurements (whose values span 0.6 eV). In the check's Hf₀.₇Si₀.₃O₂ on Si, the insulator's conduction edge over the channel's valence edge is 0.37 eV below the median of 2 series of measurements (whose values span 0.5 eV), and the barrier for holes is 1.20 eV above the median of 2 series of measurements (whose values span 0.6 eV). In the check's Hf₀.₉Si₀.₁O₂ on Si, the insulator's conduction edge over the channel's valence edge is 0.25 eV below one group's measured value, and the barrier for holes is 0.63 eV above one group's measured value. This design may miss by another amount.", "this_stack": {"electron_barrier_ev": 0.955, "hole_barrier_ev": 4.003, "r2scan_gap_at_one_k_point_ev": 1.143}, "mean_of_all_stacks": {"electron_barrier_ev": 1.491, "hole_barrier_ev": 3.466, "percent_with_a_gap": 100.0}, "partly_crystallised": false, "strongest_bragg_peak_of_the_cations": 0.337, "mean_atom_of_the_channel_faces": {"bonds_to_insulator_anions": 2.0, "bonds_to_insulator_cations": 0.0, "bonds_along_the_face": 0.0, "share_with_under_four_bonds": 0.0}, "largest_force_left_ev_angstrom": 0.055, "quench_ps": 13.8, "structure_from_learned_potential": {"lattice_angstrom": [[10.88, 0.0, 0.0], [0.0, 10.88, 0.0], [0.0, 0.0, 30.115]], "sites_fractional": [["Si", 0.9867, 0.994, 0.4536], ["Si", 0.2733, 0.2606, 0.4505], ["Si", 0.008, 0.5199, 0.446], ["Si", 0.2189, 0.719, 0.453], ["Si", 0.5191, 0.0186, 0.454], ["Si", 0.7327, 0.2216, 0.4534], ["Si", 0.4733, 0.4748, 0.4534], ["Si", 0.7795, 0.7812, 0.4589], ["Si", 0.1239, 0.3705, 0.4075], ["Si", 0.3817, 0.1229, 0.4056], ["Si", 0.1271, 0.877, 0.4096], ["Si", 0.3709, 0.6215, 0.4082], ["Si", 0.6274, 0.3749, 0.4105], ["Si", 0.8752, 0.1246, 0.4059], ["Si", 0.6268, 0.8729, 0.4106], ["Si", 0.871, 0.6377, 0.4061], ["Si", 0.9994, 0.25, 0.3615], ["Si", 0.2512, 0.9993, 0.3625], ["Si", 0.0014, 0.7563, 0.3614], ["Si", 0.2486, 0.4973, 0.3616], ["Si", 0.5043, 0.2525, 0.3617], ["Si", 0.748, 0.9967, 0.3621], ["Si", 0.4999, 0.7492, 0.3641], ["Si", 0.7491, 0.5019, 0.3634], ["Si", 0.125, 0.125, 0.3161], ["Si", 0.375, 0.375, 0.3161], ["Si", 0.125, 0.625, 0.3161], ["Si", 0.375, 0.875, 0.3161], ["Si", 0.625, 0.125, 0.3161], ["Si", 0.875, 0.375, 0.3161], ["Si", 0.625, 0.625, 0.3161], ["Si", 0.875, 0.875, 0.3161], ["Si", 0.0, 0.0, 0.271], ["Si", 0.25, 0.25, 0.271], ["Si", 0.0, 0.5, 0.271], ["Si", 0.25, 0.75, 0.271], ["Si", 0.5, 0.0, 0.271], ["Si", 0.75, 0.25, 0.271], ["Si", 0.5, 0.5, 0.271], ["Si", 0.75, 0.75, 0.271], ["Si", 0.125, 0.375, 0.2258], ["Si", 0.375, 0.125, 0.2258], ["Si", 0.125, 0.875, 0.2258], ["Si", 0.375, 0.625, 0.2258], ["Si", 0.625, 0.375, 0.2258], ["Si", 0.875, 0.125, 0.2258], ["Si", 0.625, 0.875, 0.2258], ["Si", 0.875, 0.625, 0.2258], ["Si", 0.0, 0.25, 0.1806], ["Si", 0.25, 0.0, 0.1806], ["Si", 0.0, 0.75, 0.1806], ["Si", 0.25, 0.5, 0.1806], ["Si", 0.5, 0.25, 0.1806], ["Si", 0.75, 0.0, 0.1806], ["Si", 0.5, 0.75, 0.1806], ["Si", 0.75, 0.5, 0.1806], ["Si", 0.125, 0.125, 0.1355], ["Si", 0.375, 0.375, 0.1355], ["Si", 0.125, 0.625, 0.1355], ["Si", 0.375, 0.875, 0.1355], ["Si", 0.625, 0.125, 0.1355], ["Si", 0.875, 0.375, 0.1355], ["Si", 0.625, 0.625, 0.1355], ["Si", 0.875, 0.875, 0.1355], ["Si", 0.9978, 0.0049, 0.0897], ["Si", 0.2526, 0.2465, 0.0884], ["Si", 0.0073, 0.496, 0.0898], ["Si", 0.2494, 0.7473, 0.0898], ["Si", 0.5007, 0.0028, 0.0891], ["Si", 0.7478, 0.25, 0.0885], ["Si", 0.4999, 0.5028, 0.0885], ["Si", 0.7492, 0.7481, 0.0907], ["Si", 0.1267, 0.3668, 0.0417], ["Si", 0.3832, 0.13, 0.0408], ["Si", 0.1271, 0.8797, 0.0469], ["Si", 0.3713, 0.6245, 0.0418], ["Si", 0.6266, 0.3792, 0.0424], ["Si", 0.8704, 0.1235, 0.0417], ["Si", 0.6221, 0.8707, 0.0454], ["Si", 0.8842, 0.6279, 0.0478], ["Si", 0.976, 0.2662, 0.9955], ["Si", 0.267, 0.9836, 0.0007], ["Si", 0.9834, 0.7759, 0.0026], ["Si", 0.2696, 0.4738, 0.9965], ["Si", 0.4888, 0.2772, 0.9925], ["Si", 0.7651, 0.9701, 0.9996], ["Si", 0.474, 0.7759, 0.9984], ["Si", 0.7812, 0.488, 0.0032], ["O", 0.2291, 0.7469, 0.686], ["O", 0.4556, 0.8344, 0.7388], ["O", 0.7165, 0.0869, 0.8666], ["Sc", 0.7977, 0.0405, 0.7208], ["O", 0.0698, 0.8275, 0.628], ["O", 0.2313, 0.2611, 0.5969], ["O", 0.804, 0.7321, 0.8738], ["O", 0.2669, 0.7685, 0.4998], ["O", 0.7706, 0.5229, 0.8197], ["O", 0.8745, 0.3062, 0.7207], ["O", 0.1572, 0.277, 0.761], ["O", 0.6372, 0.3945, 0.7543], ["Hf", 0.8564, 0.0766, 0.8219], ["O", 0.6328, 0.9134, 0.6257], ["O", 0.964, 0.4669, 0.7728], ["O", 0.5284, 0.7489, 0.5488], ["O", 0.9457, 0.7145, 0.7655], ["O", 0.0079, 0.2207, 0.9436], ["Hf", 0.2926, 0.4072, 0.7581], ["O", 0.5805, 0.5727, 0.8752], ["O", 0.1584, 0.513, 0.6325], ["Hf", 0.089, 0.5928, 0.7947], ["O", 0.8059, 0.9695, 0.5698], ["O", 0.0862, 0.2802, 0.674], ["O", 0.4398, 0.5353, 0.7677], ["O", 0.4468, 0.6481, 0.6873], ["O", 0.9511, 0.0052, 0.8745], ["Hf", 0.858, 0.4091, 0.5415], ["Sc", 0.3855, 0.3159, 0.6319], ["Sc", 0.9713, 0.3329, 0.8885], ["O", 0.6036, 0.3273, 0.8333], ["O", 0.5054, 0.1939, 0.6161], ["O", 0.3773, 0.3756, 0.9834], ["O", 0.9886, 0.5055, 0.5729], ["Sc", 0.0218, 0.6514, 0.6132], ["Hf", 0.1035, 0.0771, 0.9027], ["O", 0.2097, 0.5165, 0.9494], ["Hf", 0.6987, 0.8082, 0.5721], ["O", 0.5169, 0.5183, 0.5023], ["O", 0.4383, 0.1429, 0.7075], ["Hf", 0.8142, 0.3545, 0.782], ["O", 0.3905, 0.2725, 0.789], ["O", 0.7065, 0.9991, 0.9516], ["Sc", 0.3742, 0.8526, 0.5396], ["O", 0.8118, 0.2586, 0.5907], ["Hf", 0.8032, 0.7246, 0.8071], ["O", 0.7986, 0.2475, 0.5028], ["O", 0.3696, 0.8807, 0.9863], ["Sc", 0.2256, 0.8268, 0.8381], ["O", 0.2212, 0.0063, 0.8572], ["Hf", 0.5458, 0.5684, 0.564], ["O", 0.9719, 0.6312, 0.6786], ["O", 0.3701, 0.3695, 0.4634], ["Sc", 0.7311, 0.9179, 0.8949], ["Hf", 0.093, 0.1373, 0.7233], ["O", 0.1129, 0.6157, 0.4648], ["Sc", 0.0143, 0.44, 0.707], ["O", 0.8767, 0.8728, 0.9866], ["Hf", 0.8846, 0.1261, 0.5491], ["O", 0.0171, 0.0587, 0.5028], ["O", 0.7437, 0.5641, 0.9586], ["Hf", 0.5504, 0.8719, 0.7999], ["O", 0.4183, 0.9323, 0.6624], ["O", 0.4891, 0.0425, 0.7862], ["O", 0.7318, 0.1616, 0.7766], ["Hf", 0.5525, 0.0666, 0.6574], ["O", 0.1721, 0.5394, 0.7317], ["O", 0.4189, 0.4887, 0.6044], ["Sc", 0.4661, 0.7227, 0.8908], ["Hf", 0.0707, 0.3582, 0.6115], ["O", 0.7187, 0.505, 0.5661], ["Hf", 0.775, 0.551, 0.8955], ["O", 0.9093, 0.4273, 0.6477], ["O", 0.3942, 0.7738, 0.8174], ["O", 0.3117, 0.7416, 0.6003], ["O", 0.1305, 0.2291, 0.8669], ["O", 0.7473, 0.7504, 0.5101], ["Hf", 0.5758, 0.7909, 0.6787], ["O", 0.2774, 0.7332, 0.895], ["O", 0.5474, 0.2422, 0.9451], ["Sc", 0.3508, 0.9927, 0.7265], ["O", 0.0209, 0.0604, 0.5919], ["Hf", 0.5793, 0.5037, 0.8136], ["O", 0.216, 0.051, 0.7672], ["O", 0.8826, 0.8902, 0.4647], ["O", 0.0803, 0.7056, 0.8483], ["O", 0.7594, 0.9072, 0.804], ["O", 0.9742, 0.5164, 0.892], ["Sc", 0.5542, 0.4986, 0.7056], ["Hf", 0.3113, 0.6118, 0.644], ["Sc", 0.6499, 0.2448, 0.8913], ["O", 0.9188, 0.8929, 0.6949], ["O", 0.6268, 0.1204, 0.4666], ["O", 0.9185, 0.4653, 0.4842], ["O", 0.3834, 0.403, 0.6931], ["Hf", 0.1699, 0.1296, 0.552], ["O", 0.2685, 0.9862, 0.5734], ["Hf", 0.7877, 0.2826, 0.6588], ["O", 0.1763, 0.7604, 0.7709], ["Sc", 0.2457, 0.8987, 0.6346], ["O", 0.2371, 0.1925, 0.4965], ["O", 0.6611, 0.1808, 0.6963], ["Sc", 0.2444, 0.1675, 0.816], ["Sc", 0.7694, 0.5814, 0.6462], ["O", 0.5698, 0.8649, 0.8677], ["O", 0.7866, 0.364, 0.8992], ["O", 0.6294, 0.6965, 0.7908], ["Hf", 0.5508, 0.2027, 0.7608], ["O", 0.0405, 0.7296, 0.9555], ["O", 0.4607, 0.9658, 0.4989], ["Sc", 0.3419, 0.6965, 0.7485], ["O", 0.8584, 0.0969, 0.6601], ["O", 0.6232, 0.6761, 0.6184], ["Hf", 0.9179, 0.9367, 0.6278], ["O", 0.0199, 0.2721, 0.5522], ["O", 0.686, 0.6491, 0.6996], ["Hf", 0.1222, 0.6344, 0.9109], ["O", 0.8513, 0.746, 0.6078], ["O", 0.9549, 0.0682, 0.7606], ["O", 0.9011, 0.258, 0.8299], ["O", 0.5245, 0.7292, 0.9513], ["O", 0.6497, 0.9368, 0.711], ["O", 0.2254, 0.4887, 0.8145], ["O", 0.1814, 0.0116, 0.6855], ["Hf", 0.0485, 0.7719, 0.7115], ["O", 0.8814, 0.382, 0.9874], ["O", 0.6644, 0.4247, 0.6586], ["O", 0.1956, 0.0319, 0.9567]]}, "structure_after_r2scan": {"lattice_angstrom": [[10.88, 0.0, 0.0], [0.0, 10.88, 0.0], [0.0, 0.0, 30.115]], "sites_fractional": [["Si", 0.9855, 0.9958, 0.452], ["Si", 0.2752, 0.2677, 0.4484], ["Si", 0.0096, 0.5252, 0.4454], ["Si", 0.2199, 0.7202, 0.4522], ["Si", 0.5203, 0.0236, 0.4524], ["Si", 0.7323, 0.2243, 0.4513], ["Si", 0.4743, 0.478, 0.4525], ["Si", 0.7803, 0.7845, 0.4598], ["Si", 0.1232, 0.3741, 0.4074], ["Si", 0.382, 0.1271, 0.4051], ["Si", 0.1278, 0.8787, 0.4097], ["Si", 0.3712, 0.6233, 0.4079], ["Si", 0.6279, 0.3786, 0.4101], ["Si", 0.8752, 0.1266, 0.4049], ["Si", 0.6269, 0.8737, 0.4116], ["Si", 0.8713, 0.642, 0.4066], ["Si", 0.0009, 0.2515, 0.361], ["Si", 0.2521, 0.0007, 0.3622], ["Si", 0.0023, 0.758, 0.3613], ["Si", 0.2492, 0.4984, 0.3612], ["Si", 0.5057, 0.2542, 0.3611], ["Si", 0.7481, 0.9962, 0.3619], ["Si", 0.501, 0.7502, 0.3637], ["Si", 0.7511, 0.5044, 0.3631], ["Si", 0.125, 0.125, 0.3161], ["Si", 0.375, 0.375, 0.3161], ["Si", 0.125, 0.625, 0.3161], ["Si", 0.375, 0.875, 0.3161], ["Si", 0.625, 0.125, 0.3161], ["Si", 0.875, 0.375, 0.3161], ["Si", 0.625, 0.625, 0.3161], ["Si", 0.875, 0.875, 0.3161], ["Si", 0.0, 0.0, 0.271], ["Si", 0.25, 0.25, 0.271], ["Si", 0.0, 0.5, 0.271], ["Si", 0.25, 0.75, 0.271], ["Si", 0.5, 0.0, 0.271], ["Si", 0.75, 0.25, 0.271], ["Si", 0.5, 0.5, 0.271], ["Si", 0.75, 0.75, 0.271], ["Si", 0.125, 0.375, 0.2258], ["Si", 0.375, 0.125, 0.2258], ["Si", 0.125, 0.875, 0.2258], ["Si", 0.375, 0.625, 0.2258], ["Si", 0.625, 0.375, 0.2258], ["Si", 0.875, 0.125, 0.2258], ["Si", 0.625, 0.875, 0.2258], ["Si", 0.875, 0.625, 0.2258], ["Si", 0.0, 0.25, 0.1806], ["Si", 0.25, 0.0, 0.1806], ["Si", 0.0, 0.75, 0.1806], ["Si", 0.25, 0.5, 0.1806], ["Si", 0.5, 0.25, 0.1806], ["Si", 0.75, 0.0, 0.1806], ["Si", 0.5, 0.75, 0.1806], ["Si", 0.75, 0.5, 0.1806], ["Si", 0.125, 0.125, 0.1355], ["Si", 0.375, 0.375, 0.1355], ["Si", 0.125, 0.625, 0.1355], ["Si", 0.375, 0.875, 0.1355], ["Si", 0.625, 0.125, 0.1355], ["Si", 0.875, 0.375, 0.1355], ["Si", 0.625, 0.625, 0.1355], ["Si", 0.875, 0.875, 0.1355], ["Si", 0.9978, 0.0034, 0.0898], ["Si", 0.252, 0.2455, 0.089], ["Si", 0.0066, 0.4954, 0.0902], ["Si", 0.2495, 0.7468, 0.0902], ["Si", 0.5006, 0.0013, 0.089], ["Si", 0.748, 0.2487, 0.089], ["Si", 0.4996, 0.502, 0.0889], ["Si", 0.7488, 0.7481, 0.0906], ["Si", 0.1239, 0.3638, 0.0424], ["Si", 0.3783, 0.1257, 0.0412], ["Si", 0.1254, 0.8766, 0.047], ["Si", 0.3688, 0.6215, 0.0422], ["Si", 0.6244, 0.3753, 0.0433], ["Si", 0.867, 0.1195, 0.0419], ["Si", 0.6201, 0.8681, 0.0445], ["Si", 0.8817, 0.6247, 0.0479], ["Si", 0.9726, 0.262, 0.9971], ["Si", 0.2642, 0.9788, 0.0004], ["Si", 0.9816, 0.7721, 0.0036], ["Si", 0.2672, 0.4691, 0.9982], ["Si", 0.484, 0.2721, 0.9956], ["Si", 0.7633, 0.9668, 0.9989], ["Si", 0.4709, 0.7712, 0.9989], ["Si", 0.7785, 0.4826, 0.0045], ["O", 0.2208, 0.7512, 0.6834], ["O", 0.4457, 0.8353, 0.7393], ["O", 0.7039, 0.0821, 0.8639], ["Sc", 0.8035, 0.0224, 0.7203], ["O", 0.0763, 0.8355, 0.617], ["O", 0.2304, 0.2697, 0.5907], ["O", 0.8009, 0.7175, 0.8747], ["O", 0.2727, 0.7695, 0.4988], ["O", 0.7657, 0.5072, 0.8206], ["O", 0.8796, 0.3018, 0.7185], ["O", 0.1403, 0.2728, 0.7558], ["O", 0.6366, 0.3862, 0.7561], ["Hf", 0.8495, 0.0707, 0.8214], ["O", 0.6475, 0.9132, 0.6342], ["O", 0.9601, 0.4626, 0.7717], ["O", 0.5344, 0.7581, 0.5499], ["O", 0.9429, 0.7045, 0.7666], ["O", 0.0028, 0.2125, 0.9452], ["Hf", 0.2845, 0.3949, 0.7547], ["O", 0.5759, 0.5596, 0.8756], ["O", 0.1668, 0.5251, 0.627], ["Hf", 0.088, 0.5808, 0.7955], ["O", 0.8073, 0.9726, 0.5723], ["O", 0.1012, 0.2947, 0.6703], ["O", 0.4363, 0.5207, 0.7674], ["O", 0.4463, 0.644, 0.6892], ["O", 0.9354, 0.0003, 0.8764], ["Hf", 0.8591, 0.4117, 0.5394], ["Sc", 0.3769, 0.3271, 0.6281], ["Sc", 0.9583, 0.3214, 0.8904], ["O", 0.5751, 0.3096, 0.8339], ["O", 0.4887, 0.1951, 0.6169], ["O", 0.3766, 0.3736, 0.9842], ["O", 0.9874, 0.5137, 0.5708], ["Sc", 0.0233, 0.6585, 0.6097], ["Hf", 0.0929, 0.067, 0.9032], ["O", 0.2049, 0.5101, 0.951], ["Hf", 0.7042, 0.8116, 0.5742], ["O", 0.5215, 0.5248, 0.5013], ["O", 0.4669, 0.1298, 0.7148], ["Hf", 0.8158, 0.3471, 0.7793], ["O", 0.3644, 0.2571, 0.7899], ["O", 0.7091, 0.9945, 0.9497], ["Sc", 0.3783, 0.8587, 0.5372], ["O", 0.8015, 0.2434, 0.59], ["Hf", 0.8005, 0.7098, 0.8086], ["O", 0.7978, 0.2529, 0.501], ["O", 0.3678, 0.8768, 0.9861], ["Sc", 0.2231, 0.8141, 0.8385], ["O", 0.2001, 0.9943, 0.8545], ["Hf", 0.5501, 0.5757, 0.5625], ["O", 0.9732, 0.6241, 0.676], ["O", 0.3715, 0.3738, 0.465], ["Sc", 0.732, 0.9107, 0.8929], ["Hf", 0.0768, 0.1357, 0.7142], ["O", 0.1142, 0.618, 0.4663], ["Sc", 0.0142, 0.4361, 0.705], ["O", 0.8762, 0.8699, 0.9873], ["Hf", 0.8805, 0.1265, 0.5457], ["O", 0.0191, 0.0639, 0.5008], ["O", 0.7375, 0.5569, 0.9596], ["Hf", 0.5545, 0.8617, 0.7986], ["O", 0.4202, 0.9287, 0.6624], ["O", 0.4809, 0.0314, 0.7973], ["O", 0.7257, 0.1527, 0.7738], ["Hf", 0.5448, 0.0685, 0.6559], ["O", 0.1679, 0.5356, 0.7305], ["O", 0.4244, 0.4984, 0.6039], ["Sc", 0.4636, 0.7133, 0.8911], ["Hf", 0.0772, 0.3699, 0.6077], ["O", 0.7204, 0.5055, 0.5691], ["Hf", 0.7673, 0.5399, 0.8971], ["O", 0.9142, 0.4193, 0.6433], ["O", 0.3944, 0.7594, 0.8169], ["O", 0.3231, 0.7531, 0.5991], ["O", 0.1129, 0.2176, 0.8663], ["O", 0.7515, 0.7517, 0.5121], ["Hf", 0.5809, 0.7869, 0.6831], ["O", 0.2731, 0.7223, 0.8948], ["O", 0.5409, 0.2303, 0.9482], ["Sc", 0.3438, 0.9928, 0.7242], ["O", 0.0207, 0.0686, 0.5882], ["Hf", 0.5748, 0.4934, 0.8137], ["O", 0.2009, 0.0428, 0.7611], ["O", 0.8806, 0.8964, 0.4673], ["O", 0.0759, 0.692, 0.8488], ["O", 0.7611, 0.8928, 0.81], ["O", 0.9673, 0.5042, 0.8937], ["Sc", 0.5542, 0.4875, 0.7057], ["Hf", 0.3156, 0.625, 0.6422], ["Sc", 0.6363, 0.2317, 0.8935], ["O", 0.93, 0.8811, 0.6926], ["O", 0.6295, 0.1226, 0.4667], ["O", 0.917, 0.4731, 0.4838], ["O", 0.3819, 0.3938, 0.6919], ["Hf", 0.1684, 0.1331, 0.5483], ["O", 0.271, 0.9944, 0.5705], ["Hf", 0.7952, 0.2748, 0.6558], ["O", 0.1767, 0.747, 0.7722], ["Sc", 0.2485, 0.9076, 0.6305], ["O", 0.2352, 0.1971, 0.4937], ["O", 0.6946, 0.1385, 0.6824], ["Sc", 0.2144, 0.1567, 0.8119], ["Sc", 0.7685, 0.5738, 0.6437], ["O", 0.5702, 0.8507, 0.8668], ["O", 0.773, 0.3519, 0.8992], ["O", 0.6267, 0.6819, 0.7908], ["Hf", 0.5389, 0.1906, 0.7772], ["O", 0.038, 0.7254, 0.956], ["O", 0.4625, 0.9743, 0.4982], ["Sc", 0.3449, 0.6883, 0.7515], ["O", 0.9221, 0.1002, 0.6688], ["O", 0.6255, 0.6781, 0.6192], ["Hf", 0.9318, 0.9428, 0.6262], ["O", 0.0084, 0.2799, 0.5516], ["O", 0.6853, 0.6347, 0.699], ["Hf", 0.1165, 0.625, 0.9125], ["O", 0.8547, 0.7451, 0.6081], ["O", 0.9492, 0.0613, 0.7614], ["O", 0.8914, 0.2522, 0.8292], ["O", 0.5203, 0.7227, 0.9515], ["O", 0.6631, 0.8995, 0.7268], ["O", 0.2239, 0.4759, 0.8124], ["O", 0.1938, 0.0316, 0.6777], ["Hf", 0.0467, 0.7555, 0.7135], ["O", 0.8788, 0.3781, 0.987], ["O", 0.67, 0.4116, 0.6601], ["O", 0.193, 0.0235, 0.9554]]}, "definitions": "The barrier for holes is the channel's valence edge less the insulator's, and that for electrons is the insulator's conduction edge less the channel's. By our own rule, the glass's valence edge passes over one filled level for every 20 anions, which in oxides usually puts it 0.2 to 0.7 eV under the highest, and with nitrogen can put it further. Its conduction edge passes over up to as many empty levels that are spread over fewer than ten atoms.", "run_times": ["r²SCAN and HSE06 on the channel's crystal in our DFT code (8 atoms): 26 s on 16 vCPUs (Intel Xeon).", "melt, quench and vibrations of the glass with PET-MAD, 6 runs (98 atoms): 1,134 to 1,281 s each on 4 vCPUs (Intel Xeon).", "r²SCAN relaxation of the glass in our DFT code, 6 runs (98 atoms): 154 to 332 s each on 16 vCPUs (AMD EPYC, Intel Xeon).", "levels of the glass in our DFT code, once with HSE06 and twice with dielectric-dependent PBE0, 6 runs (98 atoms): 350 to 711 s each on 16 vCPUs (AMD EPYC, Intel Xeon).", "melt and quench of the insulator on the channel with PET-MAD, 10 runs (216 atoms): 614 to 1,482 s each on 16 vCPUs (AMD EPYC, Intel Xeon).", "r²SCAN relaxation of the stack in our DFT code, 10 runs (216 atoms): 153 to 453 s each on 16 vCPUs (AMD EPYC, Intel Xeon)."]}